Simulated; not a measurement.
{"formula": "NiPd9Cu2", "space_group": "P4/mmm", "property": "Bader charges", "method": {"name": "r²SCAN, with Bader's analysis of the density", "program": "our DFT code", "known_error": "In our tests on over 100 crystals, our DFT code's and VASP's mean charges of an element differed by 0.01 e in the median, and by about 0.3 e at most, in perchlorates, where our DFT code's match a calculation with all the electrons."}, "notes": ["A Bader charge is not an oxidation state: in a salt it's usually smaller, and in an alloy it also counts how the atoms share the space.", "Our own script averages the atoms' charges, and gives any maximum of the density on a bond between two like atoms of a non-metal or metalloid to those atoms.", "Electrons between the atoms, as in an electride, count as an atom's unless the density has a maximum there.", "The remaining notes are on the crystal's structure and ground state.", "r²SCAN can give a metal moments that are too large, or that the real one lacks, and can choose the wrong order."], "caution": "The crystal's structure or ground state is in some doubt; see the notes after the results.", "values": {"mean_charges_e": {"Ni": 0.44, "Pd": -0.12, "Cu": 0.31}, "mean_basin_volumes_Å3": {"Ni": 11.0, "Pd": 15.1, "Cu": 11.2}}, "structure": {"cell": {"a": 3.841, "c": 11.496}, "sites": [["Ni", "1a", 0, 0, 0], ["Pd", "1c", 0.5, 0.5, 0], ["Pd", "2e", 0, 0.5, 0.5], ["Pd", "2h", 0.5, 0.5, 0.3328], ["Pd", "4i", 0, 0.5, 0.1658], ["Cu", "2g", 0, 0, 0.3335]], "relaxed_in": "r²SCAN", "starting_structure": "a calculated one from the Alexandria database"}, "ground_state": {"method": "r²SCAN", "program": "our DFT code", "energy_above_hull_meV_per_atom": 14, "magnetic_order": "antiferromagnetic", "kind_of_order_is_decided_in_this_method": false}, "notes_on_the_results": {"notes": ["The remaining notes are on the crystal's structure and ground state.", "The magnetic order is undecided, since the lowest states are too close to rank with confidence.", "In its magnetic order, a distortion shifts atoms by up to 0.02 Å, which is averaged out in the structure that is given.", "The search for the ground state has two passes, and its times and messages cover both. That descent is used where it ends clearly lower. The competing phases had no such descent, so a magnetic one may have a lower state too, which would raise the crystal against it.", "The filling of the orbitals can lower the symmetry, and so split sites and k-points that would be equivalent. The space group, polarity and names of k-points here are those of the structure with any slight distortion averaged out. To within 0.01 Å, the relaxed atoms themselves have the space group P2/m."]}, "run_times": {"this_property": ["Our DFT code, r²SCAN single point with Bader charges, with its SCF unconverged (24 atoms, 308 k-points, spin-polarised): 12 min on 16 vCPUs (Intel Xeon).", "Our DFT code, r²SCAN single point with Bader charges (24 atoms, 308 k-points, spin-polarised): 35 min on 32 vCPUs (Intel Xeon).", "Our DFT code, check of an input that wasn't run, unfinished: 1 s on 16 vCPUs (Intel Xeon).", "Together these used 22 vCPU-hours."]}}